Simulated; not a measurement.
{"conductor": "Rh (fcc)", "space_group": "Fm-3m (225)", "shape": "a free-standing (111) film", "atoms_in_the_bare_cut's_repeat": "Rh8", "cover_on_the_upper_face": "O", "nominal_thickness_nm_at_r²SCAN's_lattice": 1.76, "series": ["The (111) films of Rh (fcc), with O on the upper face", "Covers on the 1.76 nm (111) film of Rh (fcc)"], "about": "The ballistic conductance counts the channels that are open along the current, with the atoms at rest. It's the most that this perfect periodic structure could pass, with ideal contacts, and isn't a resistivity: a real line conducts far less once it's longer than a mean free path, and roughness can scatter its surface's states most.", "method": "Plane-wave PAW DFT in VASP, in r²SCAN, PBEsol and RPBE, at 450 eV, with the datasets O and Rh_pv, about 13 Å of vacuum and no dipole correction. The structure is r²SCAN's, and in PBEsol and RPBE it's scaled evenly to that method's own bulk volume, without being relaxed again. The self-consistent run, which gives the work function, has a Gaussian smearing of 0.06 eV, and k-points that span 60 Å or more. In its fixed potential we took the bands and their slopes at 170 k-points in r²SCAN. Our own script then continued each level linearly across its cell of that mesh, found the chemical potential at 300 K, and averaged the number of open channels over the electrons' energies. The bulk's values are calculated likewise, along the same direction. The nominal thickness is that of a layer that holds the conductor's atoms at the bulk's mean volume for an atom. The adsorption energy is over the bare film and half of a molecule of O2, at 0 K and with no zero-point energy, so a negative one binds. 1 fΩ m² is 10⁻¹⁵ Ω m², and one quantum is 77.5 µS.", "structure_found_by": "It's a flat cut through the crystal. It keeps r²SCAN's bulk lattice along its plane, in the shortest repeat. PBEsol relaxed all its atoms, both as cut and from a shaken start with no symmetry. The shaken one ended no lower, to within 5 meV, so r²SCAN then relaxed the other. Longer repeats and other packings weren't searched, so it needn't be the lowest form, and a real film might reconstruct or break up. One O atom in each 2 of those repeats was then set on the upper face at 6 places in turn, and the whole film was shaken and relaxed in PBEsol. Those ended up to 0.14 eV apart, and r²SCAN relaxed the lowest, in any symmetry that it nearly had and that cost it no energy. It did the same for the next that was over 0.02 eV higher, and this is the lower of the two. Other coverages, other orders and starts beneath the face weren't tried. The cover has one atom in every 2 repeats of the bare film, or 8.0 per nm². It's perfectly ordered, so it changes the bands but scatters nothing. Its atoms lie 2.7 Å apart, in rows that are 4.7 Å apart and run at 60° to [10-1] and 30° to [1-21]. r²SCAN's relaxation has 0.1 eV of smearing, and k-points that span 40 Å or more. With those it also tried a start with parallel moments and one with mixed signs. The cell is 0.004 eV lower with moments, so it was relaxed again with them, and the other methods start from those. Each method's final run also started from larger moments, whose state is taken, with no further relaxation, if it's over 3 meV lower. Another magnetic order may be lower still. The bare film, with which it's compared, is magnetic.", "tests": "Our sums gave free electrons' exact conductance within 1% in one, two and three dimensions, but they can miscount at a node or a small gap, usually upwards, unless the mesh there is very fine. Several metals' bulk conductances are within about 1% of those that a second code, our DFT code, gave by another method, and CoSi's and CuAl2's within 3%. A finer mesh moved most tested bulks' by at most about 1%. In seven films, of Cu, Ru, Mo, NiAl, MoP, CoSi and NbAs, a cutoff of 600 eV, 5 Å more vacuum, denser k-points or a finer mesh for the bands moved r²SCAN's conductance by at most 1.1%, its excess energy by 0.4% and its work function by 0.03 eV (0.7%). ", "lab_check": "The conductance hasn't been checked against measurements. The work functions missed our check, on 24 clean faces of ten elements, in films of 1.5 nm or more, against Derry, Kern and Worth's recommended values (as arXiv:1902.07811 quotes them). On average r²SCAN's were 0.28 eV (5.9%) off, PBEsol's 0.20 eV (4.2%) and RPBE's 0.41 eV (8.7%), mostly too low, where our mark was 5%. Their changes between faces were 38 to 43% off, against a mark of 35%, though about 89% had the right sign.", "doubts": ["Some of these results are doubtful; see the notes after them."], "results": {"r²SCAN": {"ballistic_conductance_along": {"[10-1]": {"in_quanta_of_2e2_over_h_per_nm_of_width": 34.3, "per_area_of_the_cross_section_per_fOhm_m2": 1.51, "the_bulk's_per_fOhm_m2": 2.31, "over_the_bulk's": 0.653, "over_the_bare_film's": 0.835, "quanta_with_the_chemical_potential_shifted_by_eV": {"-0.2": 36.1, "-0.1": 35.4, "+0.1": 33.8, "+0.2": 33.0}, "percent_in_the_up_spin": 50, "conductivity_over_the_bulk's_if_all_states_had_one_lifetime": 0.446}, "[1-21]": {"in_quanta_of_2e2_over_h_per_nm_of_width": 35.3, "per_area_of_the_cross_section_per_fOhm_m2": 1.56, "the_bulk's_per_fOhm_m2": 2.31, "over_the_bulk's": 0.674, "over_the_bare_film's": 0.879, "quanta_with_the_chemical_potential_shifted_by_eV": {"-0.2": 36.8, "-0.1": 36.2, "+0.1": 34.9, "+0.2": 34.4}, "percent_in_the_up_spin": 50, "conductivity_over_the_bulk's_if_all_states_had_one_lifetime": 0.488}}, "density_of_states_at_the_chemical_potential_per_eV_and_atom_of_the_conductor": 1.3, "the_bulk's_density_of_states": 1.23, "mean_of_the_two_faces'_work_functions_eV": 5.65, "adsorption_energy_eV_per_atom": -1.99, "moments_in_the_atoms'_spheres_muB": {"least": -0.05, "most": 0.4, "sum": 1.03}}, "PBEsol": {"lengths_scaled_by": 0.9935, "ballistic_conductance_along": {"[10-1]": {"in_quanta_of_2e2_over_h_per_nm_of_width": 34.7, "per_area_of_the_cross_section_per_fOhm_m2": 1.54, "the_bulk's_per_fOhm_m2": 2.33, "over_the_bulk's": 0.663, "over_the_bare_film's": 0.852, "quanta_with_the_chemical_potential_shifted_by_eV": {"-0.2": 36.8, "-0.1": 35.9, "+0.1": 34.0, "+0.2": 32.8}, "conductivity_over_the_bulk's_if_all_states_had_one_lifetime": 0.446}, "[1-21]": {"in_quanta_of_2e2_over_h_per_nm_of_width": 35.8, "per_area_of_the_cross_section_per_fOhm_m2": 1.59, "the_bulk's_per_fOhm_m2": 2.32, "over_the_bulk's": 0.684, "over_the_bare_film's": 0.902, "quanta_with_the_chemical_potential_shifted_by_eV": {"-0.2": 37.0, "-0.1": 36.4, "+0.1": 35.3, "+0.2": 34.0}, "conductivity_over_the_bulk's_if_all_states_had_one_lifetime": 0.488}}, "density_of_states_at_the_chemical_potential_per_eV_and_atom_of_the_conductor": 1.38, "the_bulk's_density_of_states": 1.24, "mean_of_the_two_faces'_work_functions_eV": 5.67, "adsorption_energy_eV_per_atom": -2.07, "moments_in_the_atoms'_spheres_muB": "none"}, "RPBE": {"lengths_scaled_by": 1.0128, "ballistic_conductance_along": {"[10-1]": {"in_quanta_of_2e2_over_h_per_nm_of_width": 34.1, "per_area_of_the_cross_section_per_fOhm_m2": 1.49, "the_bulk's_per_fOhm_m2": 2.26, "over_the_bulk's": 0.657, "over_the_bare_film's": 0.856, "quanta_with_the_chemical_potential_shifted_by_eV": {"-0.2": 36.8, "-0.1": 35.3, "+0.1": 33.0, "+0.2": 32.0}, "conductivity_over_the_bulk's_if_all_states_had_one_lifetime": 0.441}, "[1-21]": {"in_quanta_of_2e2_over_h_per_nm_of_width": 35.1, "per_area_of_the_cross_section_per_fOhm_m2": 1.53, "the_bulk's_per_fOhm_m2": 2.26, "over_the_bulk's": 0.677, "over_the_bare_film's": 0.904, "quanta_with_the_chemical_potential_shifted_by_eV": {"-0.2": 37.0, "-0.1": 35.6, "+0.1": 34.3, "+0.2": 33.4}, "conductivity_over_the_bulk's_if_all_states_had_one_lifetime": 0.481}}, "density_of_states_at_the_chemical_potential_per_eV_and_atom_of_the_conductor": 1.54, "the_bulk's_density_of_states": 1.38, "mean_of_the_two_faces'_work_functions_eV": 5.44, "adsorption_energy_eV_per_atom": -1.56, "moments_in_the_atoms'_spheres_muB": "none"}}, "agreement_on_the_conductance_per_area": {"[10-1]": {"range_across_methods_as_percent_of_their_mean": 4, "it_is": "below the bulk's in every method"}, "[1-21]": {"range_across_methods_as_percent_of_their_mean": 4, "it_is": "below the bulk's in every method"}}, "inside_the_film": {"about": "In r²SCAN. The shares of the conductance along [10-1] weigh each state by its projections on the atoms' spheres, which favour d orbitals.", "layers": 8, "spacings_of_the_top_layers_in_the_bulk_and_here_A": [[2.197, 2.253], [2.197, 2.184], [2.197, 2.199]], "the_cover": {"atoms_per_nm2": 8.0, "height_over_the_conductor's_highest_atom_A": 1.16, "bonds_within_1.25_times_its_shortest_A": {"Rh": [1.96, 1.98, 1.98]}, "percent_of_the_conductance": 0.7}, "percent_of_the_conductance_by_layer_from_the_top": [["Rh2", 10.9], ["Rh2", 12.8], ["Rh2", 12.4], ["Rh2", 12.4], ["Rh2", 12.3], ["Rh2", 11.4], ["Rh2", 13.3], ["Rh2", 13.8]]}, "structure_in_r²SCAN": {"repeat_A": [[4.0353, 2.3298, 0.0], [-1.3451, 2.3298, 0.0]], "currents'_directions": {"[10-1]": [1.0, 0.0, 0.0], "[1-21]": [0.0, -1.0, 0.0]}, "atoms_A": [["Rh", 1.39, 0.788, 7.579], ["Rh", 0.046, 0.013, 9.73], ["Rh", 2.738, 1.566, 11.913], ["Rh", 1.394, 0.79, 14.12], ["Rh", 0.05, 0.014, 16.316], ["Rh", 2.753, 1.575, 18.516], ["Rh", 1.403, 0.796, 20.667], ["Rh", -0.025, -0.029, 22.991], ["Rh", 2.736, 3.118, 7.575], ["Rh", 1.393, 2.343, 9.734], ["Rh", 4.082, 3.896, 11.914], ["Rh", 2.733, 3.117, 14.119], ["Rh", 1.396, 2.345, 16.316], ["Rh", 4.099, 3.906, 18.514], ["Rh", 2.744, 3.123, 20.731], ["Rh", 1.373, 2.332, 22.912], ["O", 0.064, 1.576, 24.153]], "their_moments_muB": [0.29, 0.14, -0.05, -0.04, 0.0, 0.02, 0.02, 0.0, 0.33, 0.13, -0.05, -0.04, 0.02, 0.03, 0.01, 0.0, 0.0]}, "notes_on_the_results": {"doubts": ["It has moments in r²SCAN, unlike the bulk in these runs. r²SCAN tends to overestimate a metal's moments, so they may be too large or spurious.", "The methods differ by over half on the largest moment, which is part of their spread.", "Of the bare film. The density hadn't fully settled in the relaxation's last step, so the structure and the moments that are listed with it are less sure.", "Of the bare film. The largest moment in r²SCAN was 0.44 μB in the relaxation, and 0.25 μB in a final run from those moments, with a narrower smearing and denser k-points, so the moments are unsure."]}, "run_times": ["r²SCAN relaxation of a bulk crystal, in VASP, 2 runs (1 atoms): 15 to 30 s each on 16 vCPUs (AMD EPYC).", "r²SCAN bands of a bulk crystal, in VASP (1 atoms): 231 s on 16 vCPUs (Intel Xeon).", "PBEsol relaxation of a bulk crystal, in VASP, 2 runs (1 atoms): 5 to 12 s each on 16 vCPUs (AMD EPYC).", "PBEsol bands of a bulk crystal, in VASP (1 atoms): 99 s on 16 vCPUs (AMD EPYC).", "RPBE relaxation of a bulk crystal, in VASP, 2 runs (1 atoms): 14 to 16 s each on 16 vCPUs (AMD EPYC).", "RPBE bands of a bulk crystal, in VASP (1 atoms): 103 s on 16 vCPUs (AMD EPYC).", "PBEsol relaxation of a film, in VASP, 10 runs (8 to 17 atoms): 129 to 3,133 s each on 16 vCPUs (AMD EPYC, Intel Xeon).", "r²SCAN relaxation of a film, in VASP, 6 runs (8 to 17 atoms): 363 to 3,670 s each on 16 vCPUs (AMD EPYC, Intel Xeon).", "r²SCAN single point of a film, in VASP, 10 runs (8 to 17 atoms): 404 to 5,375 s each on 16 vCPUs (AMD EPYC, Intel Xeon).", "r²SCAN bands of a film, in VASP, 2 runs (8 to 17 atoms): 1,287 to 11,888 s each on 16 vCPUs (AMD EPYC, Intel Xeon).", "r²SCAN single point of a bulk crystal, in VASP (1 atoms): 71 s on 16 vCPUs (Intel Xeon).", "PBEsol bands of a film, in VASP, 2 runs (8 to 17 atoms): 457 to 4,286 s each on 16 vCPUs (AMD EPYC).", "PBEsol single point of a film, in VASP, 4 runs (8 to 17 atoms): 298 to 3,064 s each on 16 vCPUs (AMD EPYC, Intel Xeon).", "PBEsol single point of a bulk crystal, in VASP (1 atoms): 22 s on 16 vCPUs (AMD EPYC).", "RPBE bands of a film, in VASP, 2 runs (8 to 17 atoms): 663 to 5,495 s each on 16 vCPUs (AMD EPYC).", "RPBE single point of a film, in VASP, 4 runs (8 to 17 atoms): 261 to 2,288 s each on 16 vCPUs (AMD EPYC, Intel Xeon).", "RPBE single point of a bulk crystal, in VASP (1 atoms): 17 s on 16 vCPUs (AMD EPYC).", "PBEsol relaxation of a film, in VASP, which ended unfinished (17 atoms): 4,115 s on 16 vCPUs (AMD EPYC).", "r²SCAN relaxation of a molecule, in VASP, 2 runs (2 atoms): 24 to 63 s each on 16 vCPUs (AMD EPYC).", "r²SCAN single point of a molecule, in VASP (2 atoms): 34 s on 16 vCPUs (AMD EPYC).", "PBEsol relaxation of a molecule, in VASP, 2 runs (2 atoms): 14 to 30 s each on 16 vCPUs (AMD EPYC).", "PBEsol single point of a molecule, in VASP (2 atoms): 14 s on 16 vCPUs (AMD EPYC).", "RPBE relaxation of a molecule, in VASP, 2 runs (2 atoms): 17 to 28 s each on 16 vCPUs (AMD EPYC).", "RPBE single point of a molecule, in VASP (2 atoms): 13 s on 16 vCPUs (AMD EPYC)."]}